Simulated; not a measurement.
{"step": "HCOOH* → CHOH* + O*", "covered_by": "CH2CHCH2*, 2 in the cell, or 1.8 a nm²", "face": "Ir(211)", "about": "Part of a network of reactions for the thermal atomic layer deposition of Ir on itself. The slab was cut from the crystal at rev-vdW-DF2's lattice (a = 3.859 Å), and is 8.5 Å thick, with its lowest 50% of atoms held. It has (111) terraces three atoms wide, between (100) steps. In rev-vdW-DF2's tests of this slab with Cl, CO and an adatom, a finer k-mesh than the energies' moved an energy of adsorption by up to 0.008 eV (0.4%), a wider cell (where the site was the same) by 0.009 eV (0.5%), and more held layers by 0.02 eV (1.2%), where the percentages are of those energies' mean size.", "method": "Plane-wave PAW DFT in our DFT code. rev-vdW-DF2 made the structures and vibrations, from starts that learned potentials proposed, and r²SCAN+rVV10, optB88-vdW and RPBE are single points on those structures. optB88-vdW is close kin to rev-vdW-DF2, so their agreement shows little. RPBE has no dispersion, so it binds large fragments too weakly, to the slab and to each other. A star marks what is adsorbed. Energies are electronic, with no zero-point energy unless they say so. PET-MAD ran with D3 dispersion. The slab is Ir72, with its lowest 36 atoms held, in a cell of 1.09 nm² by 25 Å, with a dipole correction. Its k-mesh is 2×2 shifted for structures and 3×3 shifted for energies, which are extrapolated from a Gaussian smearing of 0.2 eV. Each energy had a search for lower electronic states. rev-vdW-DF2's also tested for a magnet, and the other methods have spin only where it found one. In a bond or a structure the slab's atoms are marked (s) and the layer's (l), and z is from the slab's highest atom under the layer alone. Atoms count as bonded within 1.22 times the sum of their covalent radii plus 0.1 Å, and hollows of different stacking aren't told apart. Wavenumbers are with the slab held still, so by the reduced mass the stretch of a bond to one of its atoms is too low, by up to about half where that atom is much the lighter. The layer is held still too, so the stretch of a heavy atom's bond to one of its light atoms can be several times too low. The layer's copies are spectators, and whatever the equation names is added to them. Every structure has that same count, which stay whole on the slab but are arranged anew, and its energy is taken against the layer alone, as its own search arranged it, which needn't be the lowest way. What is added can squeeze the spectators into the rest of a small cell, which can cost more than on a wide face at this coverage. Only a metal atom that is added, bare or in a complex, may bond to spectators, and not if one of its ligands is their like. Any other bond to one counts as another species, and so as another step. Whether such a layer would form, or last at a process's temperature, isn't tested here. Each reactant and product is at its lowest found, in a cell of its own with the whole layer.", "the_layer_alone_in_rev-vdW-DF2": {"copies_by_their_bonds": {"C to 1 Ir (×2); C to 2 Ir": 2}}, "search": "The learned potential PET-MAD began 18 scans and 40 guesses with the bonds half made, tried tops in 64 further arrangements of the spectators, and refined the lowest. DFT tried 3 of its lowest paths, and a lower one may exist. Moves between sites, of the spectators too, are taken to be faster than the step.", "known_errors": ["Against 15 barriers of small molecules on Ru, Rh, Ir and NiAl, derived from measurements (three are those of functionals that match molecular beams, one of them RPBE), the mean absolute error was 0.41 eV (46% of the mean size) in rev-vdW-DF2, 0.50 (55%) in r²SCAN+rVV10, 0.35 (39%) in optB88-vdW and 0.16 (18%) in RPBE. On average rev-vdW-DF2 put the 7 from the gas 0.56 eV (77%) too low, the 5 splittings on the surface 0.29 eV (31%) too low and the 3 recombinations 0.28 eV (22%) too high. In rev-vdW-DF2, 29 differences between them of over 0.2 eV (0.87 on average) were 58% off, and 86% had the right sign. So rev-vdW-DF2 missed our pass mark (0.2 eV and 25%, with differences under 50% off and 85% right in sign). RPBE met it. Trends between faces are barely tested. No measured case had a halogen, a precursor or a large ligand, or was on Mo or a silicide.", "That check is of clean faces. Among spectators only two values were checked, water's binding among O on Ru and CO's barrier to burning among O on Rh (with 0.44 of a layer, against the measured 0.5), and the mean absolute error was 0.18 eV (20% of the mean size) in rev-vdW-DF2, 0.33 (37%) in r²SCAN+rVV10, 0.18 (21%) in optB88-vdW and 0.27 (30%) in RPBE. These are too few for a pass.", "A lower arrangement may exist. A fragment that is no step's reactant has seldom had such a start.", "Of 161 random states and tops on covered faces, a search twice as long from another seed found one lower by over 0.1 eV for 29 (18%), by 1.12 eV at most, and only a higher one for 25. It found one for 1 of the 2 that had none.", "In 14 random cases with no spin in the narrower cells, VASP's r²SCAN+rVV10 gave the saddles' heights over their two ends within 0.008 eV of this program's on average (1.0% of their mean size), and 0.04 eV at worst."], "outcome": "The top is a saddle that was converged on DFT's forces, with a negative curvature along its mode. DFT relaxations from its two sides gave the structures before and after it. Those could stop at 0.05 eV/Å, so either may be a shelf and no true minimum.", "top_above_the_reactants_eV": {"covered": {"rev-vdW-DF2": 0.71, "r²SCAN+rVV10": 0.78, "optB88-vdW": 0.68, "RPBE": 0.81, "range": "0.13 eV, 17% of their mean size (0.10 eV without RPBE)"}, "clean": {"rev-vdW-DF2": 0.64, "r²SCAN+rVV10": 0.68, "optB88-vdW": 0.65, "RPBE": 0.87}}, "top_above_the_free_molecule_eV": {"covered": {"rev-vdW-DF2": -0.38, "r²SCAN+rVV10": -0.53, "optB88-vdW": -0.42, "RPBE": 0.6, "range": "1.13 eV, 234% of their mean size (0.15 eV without RPBE)", "signs": "differ, but only by RPBE's"}, "clean": {"rev-vdW-DF2": -0.47, "r²SCAN+rVV10": -0.67, "optB88-vdW": -0.47, "RPBE": 0.4}}, "top_above_the_products_eV": {"covered": {"rev-vdW-DF2": 1.21, "r²SCAN+rVV10": 1.28, "optB88-vdW": 1.19, "RPBE": 1.34, "range": "0.15 eV, 12% of their mean size (0.09 eV without RPBE)"}, "clean": {"rev-vdW-DF2": 1.24, "r²SCAN+rVV10": 1.34, "optB88-vdW": 1.22, "RPBE": 1.36}}, "reaction_energy_eV": {"covered": {"rev-vdW-DF2": -0.5, "r²SCAN+rVV10": -0.5, "optB88-vdW": -0.51, "RPBE": -0.53, "range": "0.03 eV, 6% of their mean size (0.01 eV without RPBE)", "signs": "agree"}, "clean": {"rev-vdW-DF2": -0.6, "r²SCAN+rVV10": -0.67, "optB88-vdW": -0.57, "RPBE": -0.49}}, "rise_of_the_top_from_the_clean_face_eV": {"rev-vdW-DF2": 0.09, "r²SCAN+rVV10": 0.14, "optB88-vdW": 0.05, "RPBE": 0.2, "range": "0.15 eV, 125% of their mean size (0.09 eV without RPBE)", "signs": "agree"}, "rates": {"about": "By transition-state theory, at kT/h over the highest in free energy of the top and the two sides, with no tunnelling, diffusion or count of equivalent paths. Where two fragments meet, a constant is per site, and is to be multiplied by both coverages. The adsorbate's atoms vibrate harmonically on a rigid slab, with imaginary modes and those under 50 cm⁻¹ raised to that, which understates the entropy of what is loosely bound. They leave out the layer's own vibrations and the entropy of its arrangements.", "°C": [200, 300, 400], "forward": {"rev-vdW-DF2_zero_point_change_to_the_top_eV": -0.03, "rev-vdW-DF2_prefactor_over_the_top_at_300_°C_per_s": "2.3e+12", "log10_rate_constant_per_s": {"rev-vdW-DF2": [5.0, 6.3, 7.2], "r²SCAN+rVV10": [4.3, 5.7, 6.7], "optB88-vdW": [5.3, 6.6, 7.5], "RPBE": [4.0, 5.5, 6.5], "range": [1.3, 1.1, 1.0], "range_without_RPBE": [1.0, 0.9, 0.8]}}, "backward": {"rev-vdW-DF2_zero_point_change_to_the_top_eV": 0.01, "rev-vdW-DF2_prefactor_over_the_top_at_300_°C_per_s": "2.4e+12", "log10_rate_constant_per_s": {"rev-vdW-DF2": [-0.7, 1.6, 3.2], "r²SCAN+rVV10": [-1.4, 1.0, 2.7], "optB88-vdW": [-0.5, 1.8, 3.4], "RPBE": [-2.0, 0.5, 2.3], "range": [1.5, 1.3, 1.1], "range_without_RPBE": [0.9, 0.8, 0.7]}}, "from_the_gas": {"about": "Of an ideal gas that is trapped at every collision, and then either leaves or takes this step, on 15 sites a nm². It assumes a free way to where the path begins, which may be a ready hole in the layer, so the real chance may be orders of magnitude lower.", "collisions_per_site_and_s_at_10_Pa": [12000.0, 11000.0, 10000.0], "log10_chance_per_collision_if_the_way_in_is_free": {"rev-vdW-DF2": [-1.0, -1.6, -2.0], "r²SCAN+rVV10": [-0.1, -0.4, -0.9], "optB88-vdW": [-0.6, -1.2, -1.7], "RPBE": [-11.4, -10.2, -9.3], "range": [11.3, 9.8, 8.4], "range_without_RPBE": [0.9, 1.2, 1.1]}}}, "in_rev-vdW-DF2": {"apart": {"HCOOH*": "O to 1 Ir; C to 1 Ir", "CHOH*": "C to 2 Ir", "O*": "O to 2 Ir"}, "along_the_path": {"before": {"eV_against_the_top_on_the_structures_mesh": -0.32, "parting_O1–C2_Å": 1.45, "bonded": "O to 2 Ir; C to 1 Ir"}, "top": {"eV_against_the_top_on_the_structures_mesh": 0.0, "parting_O1–C2_Å": 1.95, "bonded": "O to 2 Ir; C to 1 Ir"}, "after": {"eV_against_the_top_on_the_structures_mesh": -0.43, "parting_O1–C2_Å": 3.07, "bonded": "O to 2 Ir; C to 1 Ir"}}, "at_the_top": {"bonds_to_the_slab_Å": {"O1–Ir(s)": [2.02, 2.03], "C2–Ir(s)": [2.0]}, "own_bonds_Å": {"C2–H3": 1.1, "C2–O4": 1.33, "O4–H5": 1.0}, "bader_charge_e": -0.63, "bader_charges_e": {"O1": -0.78, "C2": 0.63, "H3": 0.07, "O4": -1.09, "H5": 0.54}, "work_function_eV": {"the_layer_alone": 4.35, "with_it": 4.6}, "wavenumbers_cm-1": "346i 119 161 273 310 391 511 567 630 970 1169 1209 1364 3004 3153", "to_the_nearest_spectators_Å": ["O4–H(l) 2.54", "H3–H(l) 2.57"], "structure_Å": "O1 0.00 0.00 1.47; C2 -1.22 -1.52 1.34; H3 -1.99 -0.99 1.93; O4 -0.67 -2.48 2.07; H5 -0.06 -3.00 1.47; Ir(s) 1.27 -0.57 -0.01; Ir(s) -0.81 1.11 -0.01; Ir(s) -1.21 -1.48 -0.66; H(l) -2.17 -4.53 2.19; H(l) -4.03 -2.54 1.93"}}, "doubts": ["The barrier to getting through the layer from the gas has no estimate here, and may be what limits this step."], "run_times": ["a search for a fragment's layers with the learned potential PET-MAD (136 atoms): 4,141 s on 16 vCPUs (AMD EPYC).", "anneals by molecular dynamics, and relaxations with a learned potential, and not DFT (88 atoms): 62 s on one shared H100.", "relaxations with a learned potential, and not DFT (88 atoms): 2 s on one shared H100.", "rev-vdW-DF2 relaxation of a slab in our DFT code, 4 runs (88 atoms): 135 to 250 s each on 16 vCPUs (AMD EPYC).", "rev-vdW-DF2 single point on a slab in our DFT code, with a search for lower electronic states, 4 runs (88 to 93 atoms): 65 to 674 s each on 16 vCPUs (AMD EPYC, Intel Xeon).", "a search for a fragment's poses with the learned potential PET-MAD (77 atoms): 428 s on 16 vCPUs (AMD EPYC).", "a search for a step's saddles with the learned potential PET-MAD, 2 runs (77 to 93 atoms): 463 to 1,171 s each on 16 vCPUs (AMD EPYC).", "a search for a fragment's poses among spectators with the learned potential PET-MAD (93 atoms): 823 s on 16 vCPUs (Intel Xeon).", "rev-vdW-DF2 search for a saddle and its ends in our DFT code, with the learned potential PET-MAD choosing the steps (93 atoms): 848 s on 16 vCPUs (AMD EPYC).", "r²SCAN+rVV10 single point on a slab in our DFT code, with a search for lower electronic states, 2 runs (88 to 93 atoms): 243 to 345 s each on 16 vCPUs (AMD EPYC, Intel Xeon).", "optB88-vdW single point on a slab in our DFT code, with a search for lower electronic states, 2 runs (88 to 93 atoms): 82 to 123 s each on 16 vCPUs (Intel Xeon).", "RPBE single point on a slab in our DFT code, with a search for lower electronic states, 2 runs (88 to 93 atoms): 40 to 79 s each on 16 vCPUs (AMD EPYC).", "rev-vdW-DF2 force constants of an adsorbate by finite differences in our DFT code (93 atoms): 529 s on 16 vCPUs (AMD EPYC)."]}